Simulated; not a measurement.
{"title": "SiH₃Cl(g) → SiH₃* + Cl*, at two neighbouring top atoms (bare Si and bare Si) on otherwise H-covered Si(111)", "sort": "dissociative adsorption", "process": "epitaxy on Si from the vapour, or its doping, pretreatment or contamination", "equation": "SiH₃Cl(g) → SiH₃* + Cl*", "surface": "H-covered Si(111): unreconstructed. Each dangling bond bears H, except at the reacting site. The site is two neighbouring top atoms (Si and Si), which are bare. What it costs to uncover a site isn't counted. In the equation, * marks a group on the surface.", "molecules": ["chlorosilane"], "series": [{"series": "dissociative adsorption, as the face changes (reaction: SiH₃Cl(g) → SiH₃* + Cl*; crystal: Si; cover of the other sites: H)", "what_changes": "the face", "here": "(111), at two neighbouring top atoms (bare Si and bare Si)"}, {"series": "dissociative adsorption, as the reaction changes (crystal: Si; face: (111); cover of the other sites: H; at two neighbouring top atoms (bare Si and bare Si))", "what_changes": "the reaction", "here": "SiH₃Cl(g) → SiH₃* + Cl*"}], "method": {"slab": "The slab has 8 atomic layers, and was built at the bulk's r²SCAN+rVV10 lattice constants. Its lowest two layers are held, as is the underside's ending of H. The top's reconstruction and cover were chosen, and weren't tested against others. For this record DFT relaxed all but the 27 held atoms of the slab's 88 (Si₇₂H₁₆), in a periodic cell of 11.53 by 11.53 Å at 120° (1.15 nm²) that is 30 Å high.", "dft": "Plane-wave PAW DFT in our DFT code, with a cutoff of 510 eV (around which the plane waves fade out), a 2×2 mesh of k-points shifted from Γ by 0.5 and 0.5 of a step, Gaussian smearing of 0.02 eV and a dipole correction. Each gas is one molecule in a box, at the same cutoff. Structures were converged on r²SCAN+rVV10's own forces, to 0.03 eV/Å unless a doubt says otherwise, by our optimiser, in which a learned potential only chooses the next point. Each energy is then a single point with a search for lower electronic states, magnetic ones included. The values in HSE06-D3(BJ), rev-vdW-DF2 and RPBE are such single points on r²SCAN+rVV10's structures, and not those methods' own minima or saddles. RPBE has no dispersion term, so can put a state that dispersion binds, as it does a large adsorbed molecule, far too high. The values on a finer k-mesh are single points on the same structures. VASP 6.6.1 repeated r²SCAN+rVV10's single points, with its own PAW datasets and a cutoff of 600 eV.", "search": "Paths were searched with the potential PET-MAD (PET-MAD-S 1.6, learned from r²SCAN without spin), with D3(BJ) added. From 2 choices of reacting atoms it relaxed 96 poses with the bonds half made, tried to climb from 2 of them to saddles, and drove the bonds from 10 other starts, and found 10 paths, repeats included. One of the lowest paths was then tried in DFT. Each saddle has a negative curvature in DFT, and was followed down on both sides. A lower path, or another reaction altogether, may exist. Any barrier between the gas and the path's start wasn't searched for in DFT.", "zero_point_terms": "They are harmonic, from the vibrations of 12 atoms at and around the reacting bonds, with all the others held. Each is for r²SCAN+rVV10's own states, and needn't suit a method whose value is between others."}, "known_errors": ["This sort of step missed our check against measurements. Against 3 measured activation energies of hydrides' and HCl's sticking on Si(001) and Ge(001), with zero-point terms added and the lowest of our mechanisms for each, r²SCAN+rVV10 was off by 0.33 eV on average (98% of their mean size), and too low in each. On the same structures the error was 0.26 eV (77%) in HSE06-D3(BJ), 0.21 eV (62%) in rev-vdW-DF2, 0.19 eV (57%) in RPBE. An apparent activation energy of sticking is only a rough measure of the saddle's energy from the gas.", "In 94 random steps of this kind, a second search with two to four times the tries found a path more than 0.1 eV lower, or one with no barrier, in 6, where barriers averaged 1.0 eV. Six slower ones hadn't ended, and neither search can find a mechanism that wasn't among its routes.", "On our structures, mostly of non-metals, VASP's single points repeated 133 of r²SCAN+rVV10's barriers to 0.008 eV on average (1% of their mean size), and 159 reaction energies to 0.012 eV (1%). A finer k-mesh moved such values by under 0.01 eV on average (under 1%), and by 0.17 eV at most.", "Energies are electronic ones, extrapolated to no smearing, with no zero-point, thermal or entropy terms and no spin–orbit coupling. They hold for this slab and coverage, and the slab's size wasn't varied for this case."], "reacting_bonds": {"site_and_mechanism": "SiH₃ goes to a surface Si atom and Cl to the other", "bonds_to_form": ["Si89–Si5", "Cl90–Si1"], "bonds_to_break": ["Si89–Cl90"]}, "outcome": "One saddle was found on the path.", "values": [{"quantity": "barrier", "definition": "The energy of the saddle less that of the adsorbed complex. The path itself starts 0.08 eV above the latter, and no barrier between those two was calculated. In rev-vdW-DF2, another of the path's saddles or minima gives a larger value, which is the one given.", "eV": {"r²SCAN+rVV10": 0.18, "HSE06-D3(BJ)": 0.15, "rev-vdW-DF2": 0.14, "RPBE": 0.16, "r²SCAN+rVV10 on a finer k-mesh": 0.19, "r²SCAN+rVV10 in VASP": 0.2}, "agreement": "The slab's 3 methods with dispersion span 0.04 eV, or 22% of r²SCAN+rVV10's value.", "zero_point_term_to_add_eV": {"r²SCAN+rVV10": 0.0}}, {"quantity": "saddle's energy from the gas", "definition": "The energy of the saddle less that of the reactants apart. It's negative where the saddle lies below the gas's level.", "eV": {"r²SCAN+rVV10": -0.08, "HSE06-D3(BJ)": -0.26, "rev-vdW-DF2": -0.31, "RPBE": 0.32, "r²SCAN+rVV10 on a finer k-mesh": -0.08, "r²SCAN+rVV10 in VASP": -0.07}, "agreement": "The slab's 3 methods with dispersion agree on the sign, and span 0.23 eV. RPBE, without dispersion, has the opposite sign to r²SCAN+rVV10.", "zero_point_term_to_add_eV": {"r²SCAN+rVV10": 0.01}}, {"quantity": "reverse barrier", "definition": "The energy of the saddle less that of the path's end.", "eV": {"r²SCAN+rVV10": 2.52, "HSE06-D3(BJ)": 2.51, "rev-vdW-DF2": 2.34, "RPBE": 2.32, "r²SCAN+rVV10 on a finer k-mesh": 2.52, "r²SCAN+rVV10 in VASP": 2.55}, "agreement": "The slab's 3 methods with dispersion span 0.18 eV, or 7% of r²SCAN+rVV10's value.", "zero_point_term_to_add_eV": {"r²SCAN+rVV10": -0.01}}, {"quantity": "largest rise", "definition": "Each method's own largest rise from one state to a later one, between the reactants and the products, among the states that it calculated. In r²SCAN+rVV10 it's from the adsorbed complex to the saddle.", "eV": {"r²SCAN+rVV10": 0.18, "HSE06-D3(BJ)": 0.15, "rev-vdW-DF2": 0.14, "RPBE": 0.32, "r²SCAN+rVV10 on a finer k-mesh": 0.19, "r²SCAN+rVV10 in VASP": 0.2}, "agreement": "The slab's 3 methods with dispersion span 0.04 eV, or 22% of r²SCAN+rVV10's value.", "zero_point_term_to_add_eV": {"r²SCAN+rVV10": 0.0}}, {"quantity": "adsorption energy", "definition": "The energy of the adsorbed complex less that of the reactants apart. It's negative where the gas binds, before it reacts. Only places near the reacting sites were searched.", "eV": {"r²SCAN+rVV10": -0.26, "HSE06-D3(BJ)": -0.42, "rev-vdW-DF2": -0.3, "RPBE": 0.16, "r²SCAN+rVV10 on a finer k-mesh": -0.26, "r²SCAN+rVV10 in VASP": -0.27}, "agreement": "The slab's 3 methods with dispersion agree on the sign, and span 0.16 eV, or 62% of r²SCAN+rVV10's value. RPBE, without dispersion, has the opposite sign to r²SCAN+rVV10.", "zero_point_term_to_add_eV": {"r²SCAN+rVV10": 0.01}}, {"quantity": "reaction energy", "definition": "The energy of the path's end less that of the reactants apart. It's negative where the step releases energy. The product is the minimum in which this path ends, and may not be the lowest.", "eV": {"r²SCAN+rVV10": -2.6, "HSE06-D3(BJ)": -2.77, "rev-vdW-DF2": -2.65, "RPBE": -2.01, "r²SCAN+rVV10 on a finer k-mesh": -2.6, "r²SCAN+rVV10 in VASP": -2.62}, "agreement": "The slab's 3 methods with dispersion agree on the sign, and span 0.17 eV, or 7% of r²SCAN+rVV10's value. RPBE, without dispersion, has the same sign as r²SCAN+rVV10.", "zero_point_term_to_add_eV": {"r²SCAN+rVV10": 0.02}}], "rate_constants": {"about": "log₁₀ of rates in s⁻¹ over one saddle at one site, by harmonic transition-state theory. Each takes its method's energies, and r²SCAN+rVV10's quantum vibrations of the atoms that the zero-point terms cover, with those under 50 cm⁻¹ raised to that. The spread is that of the methods with dispersion. It isn't the whole error, since tunnelling, other paths, anharmonic motion and the other atoms' entropy are left out. None is given where a barrier is too low for the theory, or from a molecule that the method binds by under 3kT. They haven't been checked against measurements, and aren't rates of growth or etching.", "tables": [{"of": "From the gas over the saddle. It's for a free site and an ideal gas at 1 Torr, and holds while adsorbed molecules mostly desorb again. None is given where they would mostly fill the site.", "rates": [{"celsius": 400, "log10_per_second": {"r²SCAN+rVV10": 2.0, "HSE06-D3(BJ)": 3.4, "rev-vdW-DF2": 3.7, "RPBE": -1.0}, "spread_in_decades": 1.7}, {"celsius": 600, "log10_per_second": {"r²SCAN+rVV10": 2.1, "HSE06-D3(BJ)": 3.1, "rev-vdW-DF2": 3.4, "RPBE": -0.2}, "spread_in_decades": 1.3}, {"celsius": 800, "log10_per_second": {"r²SCAN+rVV10": 2.1, "HSE06-D3(BJ)": 3.0, "rev-vdW-DF2": 3.2, "RPBE": 0.3}, "spread_in_decades": 1.1}, {"celsius": 1000, "log10_per_second": {"r²SCAN+rVV10": 2.2, "HSE06-D3(BJ)": 3.0, "rev-vdW-DF2": 3.1, "RPBE": 0.7}, "spread_in_decades": 0.9}]}, {"of": "From the adsorbed complex over the saddle. The molecule can desorb instead, so this doesn't rank gases by how readily they react. In rev-vdW-DF2 another saddle or minimum gives a larger rise, so there the step is probably slower.", "rates": [{"celsius": 400, "log10_per_second": {"r²SCAN+rVV10": 10.0, "HSE06-D3(BJ)": 10.3, "rev-vdW-DF2": null, "RPBE": null}}, {"celsius": 600, "log10_per_second": {"r²SCAN+rVV10": 10.3, "HSE06-D3(BJ)": 10.5, "rev-vdW-DF2": null, "RPBE": null}}, {"celsius": 800, "log10_per_second": {"r²SCAN+rVV10": null, "HSE06-D3(BJ)": 10.7, "rev-vdW-DF2": null, "RPBE": null}}, {"celsius": 1000, "log10_per_second": {"r²SCAN+rVV10": null, "HSE06-D3(BJ)": 10.8, "rev-vdW-DF2": null, "RPBE": null}}]}, {"of": "Backwards from the path's end over the saddle.", "rates": [{"celsius": 400, "log10_per_second": {"r²SCAN+rVV10": -6.3, "HSE06-D3(BJ)": -6.2, "rev-vdW-DF2": -4.9, "RPBE": -4.8}, "spread_in_decades": 1.4}, {"celsius": 600, "log10_per_second": {"r²SCAN+rVV10": -2.0, "HSE06-D3(BJ)": -1.9, "rev-vdW-DF2": -0.9, "RPBE": -0.8}, "spread_in_decades": 1.1}, {"celsius": 800, "log10_per_second": {"r²SCAN+rVV10": 0.7, "HSE06-D3(BJ)": 0.8, "rev-vdW-DF2": 1.6, "RPBE": 1.7}, "spread_in_decades": 0.9}, {"celsius": 1000, "log10_per_second": {"r²SCAN+rVV10": 2.6, "HSE06-D3(BJ)": 2.6, "rev-vdW-DF2": 3.3, "RPBE": 3.4}, "spread_in_decades": 0.7}]}]}, "states": {"about": "All of these are r²SCAN+rVV10's, unless a key names another method. An atom's number is its place in the cell, and a bonded neighbour is any atom within about 1.3 times the sum of the covalent radii, which at a saddle can be a mere contact. Energies count from the surface before the step, with any arriving gas far away. An imaginary wavenumber is from DFT's curvature along a direction that the optimiser's model gave, so its size is a lower limit. Stiff vibrations are the harmonic ones above 1300 cm⁻¹, of the atoms around the reacting bonds alone. Bader's charges are left out where their basins were doubtful, and on a slab with covalent bonds between like atoms, where their signs can mislead. Löwdin's are on another scale, and are too positive by the electrons that their orbitals miss, as their mean shows. Atoms' moments are Hirshfeld's. A slab's gap and edges are those of the whole thin slab at its k-points, surface states and underside included, so they aren't the material's own. Those points omit Γ, so they can overstate even the slab's gap, and serve only to compare states. Where a molecule has no bound empty level, its LUMO is a state of its box. The dipole is the whole cell's, and is positive where its positive end is on top.", "in_order": [{"state": "the surface before the step", "is": "a minimum", "bonded_neighbours_Å": {"Si1": "Si10 2.33, Si14 2.33, Si13 2.33", "Si5": "Si18 2.33, Si14 2.33, Si17 2.33"}, "loewdin_charges_e": {"Si1": 0.03, "Si5": 0.03, "mean of all atoms": 0.04}, "moments_muB": {"cell": 0.0, "Si1": -0.58, "Si5": 0.58}, "gap_eV": {"r²SCAN+rVV10": 1.05, "HSE06-D3(BJ)": 1.42}, "band_edges_from_the_vacuum_eV": {"r²SCAN+rVV10": {"highest_filled": -5.02, "lowest_empty": -3.98}, "HSE06-D3(BJ)": {"highest_filled": -5.24, "lowest_empty": -3.82}}, "dipole_e_Å": -0.02}, {"state": "the arriving gas", "is": "a molecule of SiH₃Cl", "lengths_Å": {"Si89–Cl90": 2.05}, "stiff_vibrations_per_cm": [2246, 2255, 2256], "bonded_neighbours_Å": {"Si89": "H92 1.48, H91 1.48, H93 1.48, Cl90 2.05", "Cl90": "Si89 2.05"}, "loewdin_charges_e": {"Si89": 0.8, "Cl90": -0.26, "mean of all atoms": 0.06}, "homo_lumo_gap_eV": {"r²SCAN+rVV10": 7.31, "HSE06-D3(BJ)": 7.88}}, {"state": "the adsorbed complex", "is": "a minimum off the path, the lowest that was found with the gas whole, which may lie at another site", "energy_eV": -0.26, "lengths_Å": {"Si89–Cl90": 2.06, "Si89–Si1": 3.55, "Cl90–Si1": 3.65}, "stiff_vibrations_per_cm": [2228, 2241, 2247], "bonded_neighbours_Å": {"Si1": "Si10 2.32, Si14 2.32, Si13 2.33", "Si89": "H92 1.48, H91 1.48, H93 1.48, Cl90 2.06", "Cl90": "Si89 2.06"}, "loewdin_charges_e": {"Si1": 0.03, "Si89": 0.76, "Cl90": -0.26, "mean of all atoms": 0.04}, "moments_muB": {"cell": 0.0, "Si5": 0.56, "Si1": -0.51}, "gap_eV": {"r²SCAN+rVV10": 1.02, "HSE06-D3(BJ)": 1.35}, "dipole_e_Å": -0.01}, {"state": "the path's start", "is": "a minimum", "energy_eV": -0.19, "lengths_Å": {"Si89–Si5": 3.78, "Cl90–Si1": 2.51, "Si89–Cl90": 2.13}, "stiff_vibrations_per_cm": [2229, 2293, 2320], "bonded_neighbours_Å": {"Si1": "Si14 2.33, Si13 2.34, Si10 2.34, Cl90 2.51", "Si5": "Si14 2.36, Si17 2.37, Si18 2.37", "Si89": "H93 1.47, H91 1.47, H92 1.48, Cl90 2.13", "Cl90": "Si89 2.13, Si1 2.51"}, "loewdin_charges_e": {"Si1": 0.28, "Si5": -0.26, "Si89": 0.78, "Cl90": -0.12, "mean of all atoms": 0.04}, "gap_eV": {"r²SCAN+rVV10": 0.97, "HSE06-D3(BJ)": 1.36}, "dipole_e_Å": 0.42}, {"state": "the saddle", "is": "a saddle", "energy_eV": -0.08, "lengths_Å": {"Si89–Si5": 3.17, "Cl90–Si1": 2.35, "Si89–Cl90": 2.22}, "angles_deg": {"Cl90–Si89–Si5": 89, "Si89–Cl90–Si1": 125}, "imaginary_wavenumber_per_cm": 142, "stiff_vibrations_per_cm": [2157, 2263, 2308], "bonded_neighbours_Å": {"Si1": "Si14 2.33, Si13 2.34, Si10 2.36, Cl90 2.35", "Si5": "Si14 2.35, Si17 2.36, Si18 2.38", "Si89": "H93 1.47, H91 1.47, H92 1.49, Cl90 2.22", "Cl90": "Si89 2.22, Si1 2.35"}, "loewdin_charges_e": {"Si1": 0.29, "Si5": -0.23, "Si89": 0.71, "Cl90": -0.1, "mean of all atoms": 0.04}, "gap_eV": {"r²SCAN+rVV10": 1.17, "HSE06-D3(BJ)": 1.57}, "dipole_e_Å": 0.25}, {"state": "the path's end", "is": "a minimum", "energy_eV": -2.6, "lengths_Å": {"Si89–Si5": 2.35, "Cl90–Si1": 2.09, "Si89–Cl90": 3.89}, "stiff_vibrations_per_cm": [2204, 2215, 2225], "bonded_neighbours_Å": {"Si1": "Cl90 2.09, Si14 2.34, Si10 2.35, Si13 2.35", "Si5": "Si89 2.35, Si17 2.35, Si14 2.35, Si18 2.35", "Si89": "H92 1.48, H93 1.48, H91 1.49, Si5 2.35", "Cl90": "Si1 2.09"}, "loewdin_charges_e": {"Si1": 0.38, "Si5": 0.01, "Si89": 0.4, "Cl90": -0.25, "mean of all atoms": 0.04}, "gap_eV": {"r²SCAN+rVV10": 1.25, "HSE06-D3(BJ)": 1.67}, "dipole_e_Å": -0.12}]}, "structures": {"about": "Positions in Å of the reacting groups and the atoms that hold them, with the vacuum along +z. The slab is periodic in its plane, so two bonded atoms may be printed a cell apart. The minima and saddles are r²SCAN+rVV10's.", "the path's start": "Si1 0.05 2.25 17.33; Si5 1.93 5.58 18.04; Si10 0.00 -0.05 16.87; Si13 -1.95 3.36 16.88; Si14 1.98 3.49 16.93; Si17 0.11 6.61 16.93; Si18 3.76 6.61 16.95; Si89 0.80 3.54 21.02; Cl90 -0.11 2.02 19.83; H91 0.08 4.78 20.73; H92 0.53 3.02 22.38; H93 2.23 3.53 20.69", "the saddle": "Si1 0.06 2.29 17.39; Si5 1.88 5.48 17.96; Si10 0.00 -0.03 16.94; Si13 -1.95 3.36 16.88; Si14 2.00 3.44 16.81; Si17 0.07 6.60 16.92; Si18 3.75 6.58 16.98; Si89 1.21 4.18 20.78; Cl90 0.19 2.51 19.73; H91 0.44 5.43 20.74; H92 0.85 3.49 22.05; H93 2.67 4.15 20.68", "the path's end": "Si1 0.01 2.22 17.62; Si5 1.92 5.55 17.69; Si10 0.00 -0.01 16.89; Si13 -1.93 3.33 16.90; Si14 1.93 3.34 16.90; Si17 0.01 6.65 16.90; Si18 3.84 6.65 16.91; Si89 1.90 5.60 20.04; Cl90 0.02 2.21 19.71; H91 2.45 6.90 20.51; H92 0.51 5.46 20.54; H93 2.74 4.50 20.59"}, "run_times": ["relaxations with the learned potential PET-MAD and D3(BJ) (88 atoms): 55 s on 8 vCPUs (AMD EPYC).", "r²SCAN+rVV10 relaxation in our DFT code, with the learned potential PET-MAD choosing the steps, 6 runs (88 to 93 atoms): 64 to 193 s each on 16 vCPUs (AMD EPYC, Intel Xeon).", "r²SCAN+rVV10 single point in our DFT code, with a search for lower electronic states, 10 runs (88 to 93 atoms): 94 to 1,285 s each on 16 vCPUs (AMD EPYC, Intel Xeon).", "search for the step's paths with the learned potential PET-MAD and D3(BJ) (93 atoms): 1,056 s on 16 vCPUs (Intel Xeon).", "r²SCAN+rVV10 relaxation of a molecule in our DFT code, with the learned potential PET-MAD choosing the steps (5 atoms): 15 s on 8 vCPUs (AMD EPYC).", "r²SCAN+rVV10 single point of a molecule in our DFT code, with a search for lower electronic states, 2 runs (5 atoms): 17 to 23 s each on 8 vCPUs (AMD EPYC).", "r²SCAN+rVV10 search for saddles and their ends in our DFT code, with the learned potential PET-MAD choosing the steps (93 atoms): 3,063 s on 16 vCPUs (Intel Xeon).", "rev-vdW-DF2 single point of a molecule in our DFT code, with a search for lower electronic states (5 atoms): 19 s on 8 vCPUs (AMD EPYC).", "RPBE single point of a molecule in our DFT code, with a search for lower electronic states (5 atoms): 10 s on 8 vCPUs (AMD EPYC).", "HSE06-D3(BJ) single point of a molecule in our DFT code, with a search for lower electronic states (5 atoms): 18 s on 8 vCPUs (AMD EPYC).", "rev-vdW-DF2 single point in our DFT code, with a search for lower electronic states (88 atoms): 106 s on 16 vCPUs (AMD EPYC).", "RPBE single point in our DFT code, with a search for lower electronic states (88 atoms): 96 s on 16 vCPUs (AMD EPYC).", "HSE06-D3(BJ) single point in our DFT code, with a search for lower electronic states (88 atoms): 16 s on one H200.", "rev-vdW-DF2 single points on 4 structures in our DFT code, with a search for lower electronic states (93 atoms): 420 s on 16 vCPUs (AMD EPYC).", "RPBE single points on 4 structures in our DFT code, with a search for lower electronic states (93 atoms): 256 s on 16 vCPUs (AMD EPYC).", "HSE06-D3(BJ) single points on 4 structures in our DFT code, with a search for lower electronic states (93 atoms): 83 s on one H100.", "r²SCAN+rVV10 single points on 4 structures in our DFT code, with a search for lower electronic states (93 atoms): 976 s on 16 vCPUs (AMD EPYC).", "r²SCAN+rVV10 force constants by finite differences in our DFT code, 5 runs (88 to 93 atoms): 433 to 3,659 s each on 16 vCPUs (AMD EPYC, Intel Xeon).", "r²SCAN+rVV10 force constants by finite differences in our DFT code (5 atoms): 81 s on 8 vCPUs (AMD EPYC)."]}